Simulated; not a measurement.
{"conductor": "NbAs (TaAs type)", "space_group": "I4_1md (109)", "shape": "a free-standing (001) film whose faces are the two unlike sides of one cut, with the upper ending in Nb", "atoms_in_the_bare_cut's_repeat": "Nb4As4", "cover_on_the_upper_face": "F", "nominal_thickness_nm_at_r²SCAN's_lattice": 1.18, "series": ["The (001) films of NbAs (TaAs type) whose faces are the two unlike sides of one cut, with the upper ending in Nb, with F on the upper face", "Covers on the 1.18 nm (001) film of NbAs (TaAs type) whose faces are the two unlike sides of one cut, with the upper ending in Nb"], "about": "The ballistic conductance counts the channels that are open along the current, with the atoms at rest. It's the most that this perfect periodic structure could pass, with ideal contacts, and isn't a resistivity: a real line conducts far less once it's longer than a mean free path, and roughness can scatter its surface's states most.", "method": "Plane-wave PAW DFT in VASP, in r²SCAN, PBEsol, RPBE and PBEsol+SOC, at 450 eV, with the datasets F, As and Nb_pv, about 13 Å of vacuum and no dipole correction. The structure is r²SCAN's, and in PBEsol and RPBE it's scaled evenly to that method's own bulk volume, without being relaxed again. PBEsol+SOC adds spin–orbit coupling to PBEsol's converged potential, without further self-consistency. The self-consistent run, which gives the work function, has a Gaussian smearing of 0.06 eV, and k-points that span 60 Å or more. In its fixed potential we took the bands and their slopes at 826 k-points in r²SCAN, on a mesh that is 2 times as fine near the Fermi level. Our own script then continued each level linearly across its cell of that mesh, found the chemical potential at 300 K, and averaged the number of open channels over the electrons' energies. The bulk's values are calculated likewise, along the same direction, with our tests' finer mesh and shorter step, which may still leave them a few per cent too high. The nominal thickness is that of a layer that holds the conductor's atoms at the bulk's mean volume for an atom. The adsorption energy is over the bare film and half of a molecule of F2, at 0 K and with no zero-point energy, so a negative one binds. 1 fΩ m² is 10⁻¹⁵ Ω m², and one quantum is 77.5 µS.", "structure_found_by": "It's a flat cut through the crystal. It keeps r²SCAN's bulk lattice along its plane, in the shortest repeat. PBEsol relaxed all its atoms, both as cut and from a shaken start with no symmetry. The shaken one ended no lower, to within 5 meV, so r²SCAN then relaxed the other. Longer repeats and other packings weren't searched, so it needn't be the lowest form, and a real film might reconstruct or break up. One F atom in each repeat was then set on the upper face at 6 places in turn, and the whole film was shaken and relaxed in PBEsol. Those ended up to 0.17 eV apart, and r²SCAN relaxed the lowest, in any symmetry that it nearly had and that cost it no energy. It did the same for the next that was over 0.02 eV higher, and this is the lower of the two. Other coverages, other orders and starts beneath the face weren't tried. The cover has one atom in each repeat of the bare film, or 8.3 per nm². It's perfectly ordered, so it changes the bands but scatters nothing. Its atoms lie 3.5 Å apart, in rows that are 3.5 Å apart and run at 0° to [010] and 90° to [100]. r²SCAN's relaxation has 0.1 eV of smearing, and k-points that span 40 Å or more. With those it also tried a start with parallel moments and one with mixed signs. No moment of 0.1 μB stayed that lowers the cell by 3 meV, so the final runs start with no spin. The bare film, with which it's compared, is magnetic.", "tests": "Our sums gave free electrons' exact conductance within 1% in one, two and three dimensions, but they can miscount at a node or a small gap, usually upwards, unless the mesh there is very fine. Several metals' bulk conductances are within about 1% of those that a second code, our DFT code, gave by another method, and CoSi's and CuAl2's within 3%. A finer mesh moved most tested bulks' by at most about 1%. In seven films, of Cu, Ru, Mo, NiAl, MoP, CoSi and NbAs, a cutoff of 600 eV, 5 Å more vacuum, denser k-points or a finer mesh for the bands moved r²SCAN's conductance by at most 1.1%, its excess energy by 0.4% and its work function by 0.03 eV (0.7%). ", "lab_check": "The conductance hasn't been checked against measurements. The work functions missed our check, on 24 clean faces of ten elements, in films of 1.5 nm or more, against Derry, Kern and Worth's recommended values (as arXiv:1902.07811 quotes them). On average r²SCAN's were 0.28 eV (5.9%) off, PBEsol's 0.20 eV (4.2%) and RPBE's 0.41 eV (8.7%), mostly too low, where our mark was 5%. Their changes between faces were 38 to 43% off, against a mark of 35%, though about 89% had the right sign.", "doubts": ["Some of these results are doubtful; see the notes after them."], "results": {"r²SCAN": {"ballistic_conductance_along": {"[010]": {"in_quanta_of_2e2_over_h_per_nm_of_width": 3.3, "per_area_of_the_cross_section_per_fOhm_m2": 0.217, "the_bulk's_per_fOhm_m2": 0.0468, "over_the_bulk's": 4.64, "over_the_bare_film's": 0.867, "quanta_with_the_chemical_potential_shifted_by_eV": {"-0.2": 4.25, "-0.1": 3.67, "+0.1": 2.66, "+0.2": 1.49}, "conductivity_over_the_bulk's_if_all_states_had_one_lifetime": 3.01}, "[100]": {"in_quanta_of_2e2_over_h_per_nm_of_width": 7.4, "per_area_of_the_cross_section_per_fOhm_m2": 0.487, "the_bulk's_per_fOhm_m2": 0.0468, "over_the_bulk's": 10.4, "over_the_bare_film's": 1.7, "quanta_with_the_chemical_potential_shifted_by_eV": {"-0.2": 8.9, "-0.1": 8.51, "+0.1": 5.91, "+0.2": 3.79}, "conductivity_over_the_bulk's_if_all_states_had_one_lifetime": 9.2}}, "density_of_states_at_the_chemical_potential_per_eV_and_atom_of_the_conductor": 0.446, "the_bulk's_density_of_states": 0.0445, "mean_of_the_two_faces'_work_functions_eV": 5.53, "adsorption_energy_eV_per_atom": -4.64}, "PBEsol": {"lengths_scaled_by": 0.9915, "ballistic_conductance_along": {"[010]": {"in_quanta_of_2e2_over_h_per_nm_of_width": 3.77, "per_area_of_the_cross_section_per_fOhm_m2": 0.25, "the_bulk's_per_fOhm_m2": 0.0501, "over_the_bulk's": 4.99, "over_the_bare_film's": 0.684, "quanta_with_the_chemical_potential_shifted_by_eV": {"-0.2": 4.88, "-0.1": 4.2, "+0.1": 3.0, "+0.2": 2.05}, "conductivity_over_the_bulk's_if_all_states_had_one_lifetime": 3.08}, "[100]": {"in_quanta_of_2e2_over_h_per_nm_of_width": 8.17, "per_area_of_the_cross_section_per_fOhm_m2": 0.542, "the_bulk's_per_fOhm_m2": 0.0501, "over_the_bulk's": 10.8, "over_the_bare_film's": 1.32, "quanta_with_the_chemical_potential_shifted_by_eV": {"-0.2": 8.83, "-0.1": 8.75, "+0.1": 5.71, "+0.2": 3.71}, "conductivity_over_the_bulk's_if_all_states_had_one_lifetime": 8.91}}, "density_of_states_at_the_chemical_potential_per_eV_and_atom_of_the_conductor": 0.522, "the_bulk's_density_of_states": 0.0483, "mean_of_the_two_faces'_work_functions_eV": 5.38, "adsorption_energy_eV_per_atom": -4.55}, "RPBE": {"lengths_scaled_by": 1.0074, "ballistic_conductance_along": {"[010]": {"in_quanta_of_2e2_over_h_per_nm_of_width": 3.5, "per_area_of_the_cross_section_per_fOhm_m2": 0.229, "the_bulk's_per_fOhm_m2": 0.0495, "over_the_bulk's": 4.62, "over_the_bare_film's": 0.827, "quanta_with_the_chemical_potential_shifted_by_eV": {"-0.2": 4.68, "-0.1": 3.79, "+0.1": 2.74, "+0.2": 1.67}, "conductivity_over_the_bulk's_if_all_states_had_one_lifetime": 2.98}, "[100]": {"in_quanta_of_2e2_over_h_per_nm_of_width": 7.62, "per_area_of_the_cross_section_per_fOhm_m2": 0.497, "the_bulk's_per_fOhm_m2": 0.0495, "over_the_bulk's": 10.0, "over_the_bare_film's": 1.6, "quanta_with_the_chemical_potential_shifted_by_eV": {"-0.2": 8.76, "-0.1": 8.63, "+0.1": 5.37, "+0.2": 3.65}, "conductivity_over_the_bulk's_if_all_states_had_one_lifetime": 8.55}}, "density_of_states_at_the_chemical_potential_per_eV_and_atom_of_the_conductor": 0.525, "the_bulk's_density_of_states": 0.0529, "mean_of_the_two_faces'_work_functions_eV": 5.28, "adsorption_energy_eV_per_atom": -4.22}, "PBEsol+SOC": {"lengths_scaled_by": 0.9915, "ballistic_conductance_along": {"[010]": {"in_quanta_of_2e2_over_h_per_nm_of_width": 3.76, "per_area_of_the_cross_section_per_fOhm_m2": 0.249, "the_bulk's_per_fOhm_m2": 0.0419, "over_the_bulk's": 5.94, "quanta_with_the_chemical_potential_shifted_by_eV": {"-0.2": 4.78, "-0.1": 4.1, "+0.1": 2.98, "+0.2": 2.03}, "conductivity_over_the_bulk's_if_all_states_had_one_lifetime": 4.0}, "[100]": {"in_quanta_of_2e2_over_h_per_nm_of_width": 7.96, "per_area_of_the_cross_section_per_fOhm_m2": 0.528, "the_bulk's_per_fOhm_m2": 0.0419, "over_the_bulk's": 12.6, "quanta_with_the_chemical_potential_shifted_by_eV": {"-0.2": 8.86, "-0.1": 8.66, "+0.1": 5.55, "+0.2": 3.69}, "conductivity_over_the_bulk's_if_all_states_had_one_lifetime": 11.2}}, "density_of_states_at_the_chemical_potential_per_eV_and_atom_of_the_conductor": 0.518, "the_bulk's_density_of_states": 0.0473}}, "agreement_on_the_conductance_per_area": {"[010]": {"range_across_methods_as_percent_of_their_mean": 14, "it_is": "above the bulk's in every method"}, "[100]": {"range_across_methods_as_percent_of_their_mean": 11, "it_is": "above the bulk's in every method"}}, "inside_the_film": {"about": "In r²SCAN. The shares of the conductance along [010] weigh each state by its projections on the atoms' spheres, which favour d orbitals.", "layers": 8, "spacings_of_the_top_layers_in_the_bulk_and_here_A": [[0.968, 1.013], [1.978, 1.952], [0.968, 0.995]], "the_cover": {"atoms_per_nm2": 8.3, "height_over_the_conductor's_highest_atom_A": 1.41, "bonds_within_1.25_times_its_shortest_A": {"Nb": [2.24, 2.24]}, "percent_of_the_conductance": 1.3}, "percent_of_the_conductance_by_layer_from_the_top": [["Nb", 22.5], ["As", 2.2], ["Nb", 19.1], ["As", 2.6], ["Nb", 14.8], ["As", 2.8], ["Nb", 17.9], ["As", 16.7]]}, "structure_in_r²SCAN": {"repeat_A": [[3.4692, 0.0, 0.0], [0.0, 3.4692, 0.0]], "currents'_directions": {"[010]": [1.0, 0.0, 0.0], "[100]": [0.0, -1.0, 0.0]}, "atoms_A": [["As", 0.015, 1.836, 7.321], ["Nb", 1.749, 0.102, 8.322], ["As", 0.015, 0.102, 10.303], ["Nb", 1.749, 1.836, 11.296], ["As", 1.749, 0.102, 13.273], ["Nb", 0.015, 1.836, 14.268], ["As", 1.749, 1.836, 16.22], ["Nb", 0.015, 0.102, 17.234], ["F", 1.749, 0.102, 18.648]]}, "notes_on_the_results": {"doubts": ["Of the bare film. It has moments in r²SCAN, unlike the bulk in these runs. r²SCAN tends to overestimate a metal's moments, so they may be too large or spurious."]}, "run_times": ["r²SCAN relaxation of a bulk crystal, in VASP, 2 runs (4 atoms): 49 to 277 s each on 16 vCPUs (AMD EPYC).", "r²SCAN bands of a bulk crystal, in VASP (4 atoms): 8,225 s on 32 vCPUs (AMD EPYC).", "PBEsol relaxation of a bulk crystal, in VASP, 2 runs (4 atoms): 22 to 97 s each on 16 vCPUs (AMD EPYC, Intel Xeon).", "PBEsol bands of a bulk crystal, in VASP (4 atoms): 2,937 s on 32 vCPUs (AMD EPYC).", "RPBE relaxation of a bulk crystal, in VASP, 2 runs (4 atoms): 27 to 112 s each on 16 vCPUs (AMD EPYC, Intel Xeon).", "RPBE bands of a bulk crystal, in VASP (4 atoms): 5,113 s on 32 vCPUs (AMD EPYC).", "PBEsol bands with spin–orbit coupling of a bulk crystal, in VASP (4 atoms): 16,429 s on 32 vCPUs (AMD EPYC).", "PBEsol relaxation of a film, in VASP, 10 runs (8 to 9 atoms): 53 to 1,356 s each on 16 vCPUs (AMD EPYC, Intel Xeon).", "r²SCAN relaxation of a film, in VASP, 4 runs (8 to 9 atoms): 535 to 1,247 s each on 16 vCPUs (AMD EPYC).", "r²SCAN single point of a film, in VASP, 8 runs (8 to 9 atoms): 281 to 1,028 s each on 16 vCPUs (AMD EPYC, Intel Xeon).", "r²SCAN bands of a film, in VASP, 2 runs (8 to 9 atoms): 2,875 to 6,274 s each on 16 vCPUs (AMD EPYC, Intel Xeon).", "r²SCAN single point of a bulk crystal, in VASP (4 atoms): 92 s on 16 vCPUs (AMD EPYC).", "PBEsol bands of a film, in VASP, 2 runs (8 to 9 atoms): 941 to 1,104 s each on 16 vCPUs (AMD EPYC, Intel Xeon).", "PBEsol single point of a film, in VASP, 2 runs (8 atoms): 232 to 265 s each on 16 vCPUs (AMD EPYC, Intel Xeon).", "PBEsol single point of a bulk crystal, in VASP (4 atoms): 50 s on 16 vCPUs (AMD EPYC).", "RPBE bands of a film, in VASP, 2 runs (8 to 9 atoms): 1,431 to 2,038 s each on 16 vCPUs (AMD EPYC).", "RPBE single point of a film, in VASP, 2 runs (8 atoms): 423 to 1,498 s each on 16 vCPUs (AMD EPYC).", "RPBE single point of a bulk crystal, in VASP (4 atoms): 41 s on 16 vCPUs (AMD EPYC).", "PBEsol relaxation of a film, in VASP, which ended unfinished (9 atoms): 1,681 s on 16 vCPUs (AMD EPYC).", "r²SCAN relaxation of a molecule, in VASP, 2 runs (2 atoms): 22 to 31 s each on 16 vCPUs (AMD EPYC).", "r²SCAN single point of a molecule, in VASP (2 atoms): 42 s on 16 vCPUs (AMD EPYC).", "PBEsol relaxation of a molecule, in VASP, 2 runs (2 atoms): 6 to 47 s each on 16 vCPUs (AMD EPYC).", "PBEsol single point of a molecule, in VASP (2 atoms): 12 s on 16 vCPUs (AMD EPYC).", "RPBE relaxation of a molecule, in VASP, 2 runs (2 atoms): 8 to 17 s each on 16 vCPUs (AMD EPYC).", "RPBE single point of a molecule, in VASP (2 atoms): 12 s on 16 vCPUs (AMD EPYC).", "PBEsol bands with spin–orbit coupling of a film, in VASP (9 atoms): 6,643 s on 16 vCPUs (AMD EPYC)."]}